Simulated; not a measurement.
{"formula": "Ba2RhPdZn6", "space_group": "Fm-3m", "property": "electric field gradients and quadrupole couplings", "method": {"name": "r²SCAN", "program": "dft", "known_error": "In our tests on 74 crystals, 83 quadrupole couplings of various elements lay typically 10% from the measured ones, and within 25% four times in five, though small ones can be far off."}, "notes": ["The gradients are for atoms at rest. Vzz is the tensor's principal value of largest size. A coupling is the size of eQVzz/h, for the isotope's tabulated quadrupole moment Q (Stone, IAEA, INDC(NDS)-0833, 2021)."], "values": {"sites": {"Ba": {"Vzz_1e21_V_per_m2": 0.0}, "Rh": {"Vzz_1e21_V_per_m2": 0.0}, "Pd": {"Vzz_1e21_V_per_m2": 0.0}, "Zn": {"Vzz_1e21_V_per_m2": -12.9, "asymmetry": 0.0, "Vzz_axis": "along ⟨100⟩ (along its bonds to Pd and Rh)", "isotope": "67Zn", "quadrupole_coupling_size_MHz": 38.0, "highest_NQR_line_MHz": 11.4}}}, "structure": {"cell": {"a": 9.751}, "sites": [["Ba", "8c", 0.25, 0.25, 0.25], ["Rh", "4a", 0, 0, 0], ["Pd", "4b", 0.5, 0.5, 0.5], ["Zn", "24e", 0.2482, 0, 0]], "relaxed_in": "r²SCAN", "starting_structure": "a calculated one from the Alexandria database"}, "ground_state": {"method": "r²SCAN", "program": "dft", "energy_above_hull_meV_per_atom": 38, "magnetic_order": "none"}, "notes_on_the_results": {"notes": ["Among the atoms of Zn, Vzz lies along 3 different directions."]}, "run_times": {"this_property": ["r²SCAN single point with electric field gradients (10 atoms, 12×12×12 k-mesh): 11 s on 16 vCPUs (AMD EPYC).", "r²SCAN single point with electric field gradients (10 atoms, 9×9×9 k-mesh): 15 s on 4 vCPUs (AMD EPYC).", "Together these used 3.9 vCPU-minutes."]}}